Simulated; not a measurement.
{"formula": "Ru2HfAl", "space_group": "P4/mmm", "property": "optical response and colour of a metal", "method": {"name": "r²SCAN", "program": "dft", "known_error": "In our tests on 21 metals, its reflectance near 633 nm missed the measured one by 4 percentage points in the median, but by 19 to 28 in copper, TiN and AuAl₂, and in an earlier test by 38 in VN."}, "notes": ["The spectrum is that of independent particles, without local fields or spin–orbit coupling. The free electrons' damping isn't calculated, but taken as 0.1 eV. The transitions between bands are smeared by 0.1 eV, and their lifetimes, which would smooth peaks and dips, are left out.", "A reflectance is a flat surface's at normal incidence, and the colour is that of its mirror reflection in daylight. They and ε are means over polarisations. The film is free-standing and has that mean ε, and the sunlight is AM1.5G. The sphere is far smaller than the wavelength, and a value for a range is a mean over photon energy.", "The lowest plasmon is taken as the first energy at which ε₁ rises through zero with an ε₂ under 2, or under 5 if that zero is sharp. The strongest peak of energy loss can lie far higher. Over 8 eV ε₁ often grazes zero, so the plasmon can be many eV wide, and another zero could have counted. Its energy hasn't been tested against measurement."], "structure": {"cell": {"a": 3.14, "c": 6.133}, "sites": [["Ru", "2g", 0, 0, 0.2648], ["Hf", "1c", 0.5, 0.5, 0], ["Al", "1d", 0.5, 0.5, 0.5]], "relaxed_in": "r²SCAN", "starting_structure": "a calculated one from the Open Quantum Materials Database"}, "values": {"unscreened_plasma_energy_of_free_electrons_eV": 5.27, "least_unscreened_plasma_energy_over_polarisations_eV": 5.12, "polarisation_of_plasmon_and_onset": "none, as they are those of the mean ε", "lowest_plasmon_eV": 21.61, "interband_onset_eV": null, "reflectance_percent": {"450 nm": 48, "550 nm": 45, "633 nm": 41, "650 nm": 39}, "permittivity_at_633_nm": {"ε1": 13, "ε2": 12}, "interband_ε2": {"0.5 eV": 23, "0.75 eV": 13, "1 eV": 9.1, "1.25 eV": 6.5, "1.5 eV": 8.0, "2 eV": 12, "3 eV": 20, "5 eV": 11}, "colour_CIELAB": {"L*": 73, "a*": -2, "b*": -4, "C*": 4}, "sunlight_absorbed_by_an_opaque_piece_percent": 49, "daylight_through_a_10_nm_film_percent": 26, "width_of_hyperbolic_range_eV": 0.0, "absorption_of_a_small_sphere_in_water_um2_per_um3": {"400 to 700 nm": 8.9, "700 to 1350 nm": 9.3}, "mean_interband_ε2_from_800_to_2500_nm": 10}, "ground_state": {"method": "r²SCAN", "program": "dft", "energy_above_hull_meV_per_atom": 13, "magnetic_order": "none"}, "notes_on_the_results": {"notes": ["The free electrons' plasma energy is 5.27 eV (5.3 across c and 5.1 along c). The mean ε₁ first rises through zero at 1.30 eV, but with an ε₂ of 7.9 that is too damped to count as a plasmon. The lowest zero that is sharp, or has little loss, is the plasmon at 21.61 eV.", "Up to 8 eV, the mean ε₂ of the transitions between bands has a local peak of 20 at 2.9 eV. It is already over 1 at 0.3 eV, the lowest energy that is looked at, so no onset is given. A clear window, in which it stays under 1 just above the plasmon, is looked for only where the plasmon lies under 5 eV.", "Between 0.5 and 5 eV, a small sphere of it in water absorbs with its most prominent peak at 1.21 eV, where its cross-section for each volume is 16 μm² per μm³ and ε is −2.1 + 6.4i for the polarisation that absorbs most. By 5 eV that cross-section has risen further, to 48. The sphere's plasmon needs ε₁ near −3.5 and a small ε₂.", "From 5.32 eV to 6.17 eV, ε₁ is negative for one polarisation and positive for another, and that is the widest of several such stretches. But to count as hyperbolic it has to be larger in size than ε₂ in both, and no such range is 0.05 eV wide. Within that stretch it comes nearest at 5.92 eV, where ε is 1.6 + 9.9i across c and −3.2 + 10i along c."]}, "run_times": {"this_property": ["r²SCAN single point with independent-particle optics (4 atoms, 968 k-points, 484-point k-mesh for the optics, 66 bands, k·p interpolation between the k-points): 36 s on 4 vCPUs (Intel Xeon)."]}}